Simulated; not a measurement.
{"formula": "Mn5Co", "space_group": "Cmmm", "property": "plasma frequency and Fermi velocity", "method": {"name": "r²SCAN", "program": "The DFT code and BoltzTraP2 26.3.1", "known_error": "In our tests on 28 metals, its plasma frequencies missed the measured ones by 13% in the median and were mostly too high, most of all in the magnets Fe and FeSn, at 1.7 and 2.6 times the measured."}, "notes": ["BoltzTraP2 interpolated the bands from 567 irreducible k-points. The sums over the Fermi surface are at 300 K, without spin–orbit coupling. The plasma frequency is Drude's, unscreened. All electrons are taken to have one mean free path λ, which isn't calculated. Correlations that make electrons heavier are left out.", "These are the figures of the magnetic order that is given, and can change much with that order.", "The remaining notes are on the crystal's structure and ground state.", "r²SCAN puts the magnetic metals Cr, Fe and Co too low in energy beside many of their compounds, so one that has been made can seem unstable, most of all where that element is among its competing phases.", "r²SCAN can give a metal moments that are too large, or that the real one lacks, and can choose the wrong order.", "r²SCAN's large moments on Mn made several metals' volumes over 5% too large in our tests."], "caution": "The crystal's structure or ground state is in some doubt; see the notes after the results.", "values": {"plasma_frequency_eV": 3.62, "rms_fermi_velocity_1e5_m_per_s": 3.26, "resistivity_times_mean_free_path_1e-16_ohm_m2": 13.6, "lowest_plasma_frequency_eV": 2.61, "highest_plasma_frequency_eV": 4.15, "resistivity_times_mean_free_path_along_best_axis_1e-16_ohm_m2": 10.6, "resistivity_times_mean_free_path_along_worst_axis_1e-16_ohm_m2": 23.9}, "structure": {"cell": {"a": 4.245, "b": 9.043, "c": 4.244}, "sites": [["Mn", "2a", 0, 0, 0], ["Mn", "4i", 0, 0.3375, 0], ["Mn", "4j", 0, 0.1666, 0.5], ["Co", "2c", 0.5, 0, 0.5]], "relaxed_in": "r²SCAN", "starting_structure": "a calculated one from the Alexandria database"}, "ground_state": {"method": "r²SCAN", "program": "dft", "energy_above_hull_meV_per_atom": 52, "magnetic_order": "antiferromagnetic"}, "notes_on_the_results": {"notes": ["The plasma frequency is 4.15 eV along c, 3.91 along a and 2.61 along b, with a root mean square of 3.62. On their own k-mesh, these sums have 0.64 states per eV and atom at the Fermi level.", "The resistivity times λ is 10.6 × 10⁻¹⁶ Ω m² along c, 11.9 along a and 23.9 along b, with a harmonic mean of 13.6.", "The remaining notes are on the crystal's structure and ground state.", "The crystal's relaxation moved far from the starting structure."]}, "run_times": {"this_property": ["r²SCAN single point with band energies, 6 runs (12 atoms, 512 k-points, spin-polarised): from 20 s (bands at 92 k-points) to 34 s (bands at 284 k-points) on 16 vCPUs, summing to 2.9 min.", "BoltzTraP2, band interpolation and Boltzmann transport, 3 runs (12 atoms, 14 bands): from 4 s (92 irreducible k-points) to 5 s (567 irreducible k-points) on 4 vCPUs (AMD EPYC), summing to 13 s.", "Together these used 47 vCPU-minutes."]}}